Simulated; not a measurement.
{"material": "amorphous In₈₀Hf₂₀ oxide", "nominal_atomic_percent": {"Hf": 7.69, "In": 30.77, "O": 61.54}, "how_its_cells_were_made": "The learned potential PET-MAD-S 1.6 cooled 6 melts of about 98 atoms (starting temperature 3300 to 4400 K) at 74 to 290 K/ps, with its pressure corrected to DFT's, to 45% of their starting temperature, and then to 300 K in a few ps. VASP, in r²SCAN+rVV10 without spin, then relaxed each glass's atoms and volume at 0 K. Springs kept the hot anions from pairing. So fast a quench leaves more disorder than a real glass has, and the composition may really crystallise or unmix.", "cell": "Number 4 of 6. One cell's values scatter about the glass's.", "atoms_in_the_cell": {"Hf": 7, "In": 30, "O": 59}, "structure": {"method": "A learned potential's quench, last relaxed in r²SCAN+rVV10 by our DFT code.", "cubic_cell_side_angstrom": 10.813, "positions_angstrom": {"Hf": [[1.4, 1.36, 6.61], [7.9, 9.55, 10.65], [2.86, 9.46, 7.7], [4.87, 10.13, 5.22], [9.44, 10.36, 4.58], [4.86, 5.44, 3.07], [8.24, 4.96, 3.23]], "In": [[3.18, 2.65, 3.6], [10.39, 0.66, 9.28], [1.79, 10.43, 3.79], [5.32, 6.55, 8.23], [7.91, 4.06, 8.5], [0.39, 4.56, 5.45], [5.46, 1.36, 8.48], [5.75, 3.84, 6.09], [10.56, 9.89, 1.4], [10.73, 2.58, 2.74], [5.05, 3.45, 0.32], [4.73, 0.13, 2.0], [7.42, 7.09, 5.75], [9.63, 6.37, 0.39], [1.65, 4.91, 1.62], [7.42, 9.82, 7.49], [2.14, 1.64, 0.04], [3.2, 3.77, 8.13], [1.93, 6.72, 9.51], [6.5, 6.12, 0.36], [10.63, 7.43, 3.7], [3.16, 8.03, 2.04], [8.79, 2.55, 5.86], [6.97, 8.18, 2.78], [0.14, 3.94, 9.02], [8.05, 2.28, 0.3], [6.82, 2.07, 3.28], [2.9, 6.77, 5.67], [10.6, 8.85, 7.18], [4.97, 9.18, 10.08]], "O": [[8.01, 6.58, 1.85], [4.46, 2.58, 7.12], [3.92, 5.52, 6.99], [6.65, 10.58, 9.4], [5.93, 0.12, 6.71], [4.46, 4.02, 4.47], [3.27, 6.58, 3.62], [3.04, 0.1, 6.24], [6.48, 8.0, 7.32], [3.99, 10.58, 8.86], [6.38, 8.96, 4.59], [6.04, 1.74, 1.39], [7.22, 2.56, 7.16], [0.76, 3.12, 0.83], [5.19, 7.15, 1.8], [6.81, 5.37, 7.13], [1.48, 7.82, 7.74], [2.88, 1.25, 2.03], [8.98, 0.38, 0.38], [3.87, 8.52, 6.17], [8.17, 5.1, 10.3], [2.09, 4.66, 9.52], [1.71, 3.4, 6.58], [6.36, 4.5, 1.92], [3.69, 9.61, 3.51], [9.19, 9.81, 8.66], [3.82, 2.35, 9.88], [3.7, 4.19, 1.8], [9.78, 4.11, 7.18], [9.02, 6.3, 4.62], [1.7, 1.53, 4.58], [1.17, 2.04, 8.71], [8.65, 3.05, 2.13], [6.63, 9.75, 1.42], [9.53, 8.45, 0.29], [2.11, 6.74, 0.76], [10.46, 5.74, 2.25], [9.11, 8.96, 3.15], [0.89, 6.52, 5.3], [5.04, 1.06, 3.96], [8.8, 8.97, 6.07], [6.68, 7.92, 10.07], [0.9, 10.81, 10.76], [9.38, 2.56, 9.48], [8.08, 0.96, 4.48], [7.23, 3.66, 4.55], [6.56, 2.79, 9.75], [10.61, 0.47, 3.03], [5.11, 5.26, 9.88], [3.71, 9.61, 0.78], [1.14, 8.75, 2.55], [1.03, 10.44, 7.83], [1.47, 3.94, 3.49], [9.76, 3.64, 4.32], [0.43, 9.37, 5.11], [10.25, 1.0, 6.12], [6.51, 6.15, 4.07], [3.74, 7.84, 8.99], [10.71, 6.02, 9.51]]}}, "density": {"method": "The volume that VASP's r²SCAN+rVV10 gave after the learned potential's quench.", "known_error": "It was 4% from the measured density (root mean square) in 45 oxide glasses and dense films.", "g_per_cm3": 7.41}, "thermal_conductivity": {"method": "Calculated by the harmonic theory of Allen and Feldman, in r²SCAN+rVV10 without spin, by our plane-wave PAW DFT code. That relaxed the cell's atoms again at its volume, to 0.003 eV/Å, and found its force constants by perturbation theory, at 500 eV and Γ. They were interpolated to 4×4×4 wavevectors, with the long-ranged forces of the Born charges. A mode's diffusivity sums its couplings to the others by the heat flux, and we gave that sum's delta function a Gaussian's standard deviation of 1.1 meV, which is four spacings of the lower half of the modes. The modes have Bose–Einstein statistics, and the structure is frozen at every temperature. Anharmonicity, the long free paths of sound waves, any electrons' heat and a film's interfaces are left out.", "known_error": "It usually reads low, and it failed its check on films. For about 55 bulk oxide glasses at room temperature, it gave a median 0.8 of the measured value, and 0.65 to 1.1 for eight in ten. About a quarter of those were measured as diffusivities, which we multiplied by our own heat capacities. For 19 oxide and nitride films the median was 0.8 too, but that range was 0.5 to 1.6, and it predicted the changes between one laboratory's films no better than assuming none. In–Zn and In–Ga–Zn oxides read 0.45 to 0.75, and no oxide of Hf or Zr could be checked. Other temperatures are nearly unchecked, and the cold values can be much lower still, as Si₃N₄'s was at 100 K.", "at_300_k_w_per_m_k": 0.788, "along_x_y_and_z_at_300_k_w_per_m_k": [0.805, 0.766, 0.794], "by_temperature_w_per_m_k": {"100 K": 0.436, "150 K": 0.574, "200 K": 0.673, "250 K": 0.741, "300 K": 0.788, "400 K": 0.845, "500 K": 0.876, "600 K": 0.894}}, "dielectric_response": {"method": "Perturbation theory in r²SCAN+rVV10 by our DFT code, on a shifted 2×2×2 mesh, with the ions' part from the harmonic modes at Γ. One soft mode can dominate that part in a cell.", "known_error": "These weren't themselves checked against measurements. In 356 oxide cells both constants were a median 2% above those of a method in VASP, whose static constant erred by about 25% against measured oxides. That one was 1.6 to 1.8 times too high for five of nine films with much La or Zr, and only 0.4 to 0.6 of the four highest measured constants, those of Nb₂O₅, SrTa₂O₆, LaLuO₃ and a bismuth borate.", "electronic_dielectric_constant": 4.38, "static_dielectric_constant": 18.4, "mean_born_charges_e": {"Hf": 4.84, "In": 3.29, "O": -2.25}}, "notes_on_the_results": {"remarks": ["2 of the 6 melts showed Bragg peaks at first, and ended amorphous only when cooled again, faster."]}, "run_times": ["r²SCAN+rVV10 relaxation, perturbation theory with a field and Allen–Feldman sums in our DFT code (96 atoms): 615 s on 16 vCPUs (AMD EPYC)."]}